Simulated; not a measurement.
{"formula": "Ho4RhCd", "space_group": "F-43m", "property": "Bader charges", "method": {"name": "r²SCAN, with Bader's analysis of the density", "program": "our DFT code", "known_error": "In our tests on ten compounds of lanthanides with 4f in the core, our DFT code's charge on the lanthanide was 0.03 to 0.08 e higher than VASP's, and no other element's differed by more."}, "notes": ["Sites are numbered by element in the order of the structure's list, and are given only where an element's atoms differ by 0.05 e or more.", "A Bader charge is not an oxidation state: in a salt it's usually smaller, and in an alloy it also counts how the atoms share the space.", "Our own script averages the atoms' charges, and gives any maximum of the density on a bond between two like atoms of a non-metal or metalloid to those atoms.", "Electrons between the atoms, as in an electride, count as an atom's unless the density has a maximum there.", "The remaining notes are on the crystal's structure and ground state.", "Ho is calculated as trivalent, with its 4f electrons held in the core, so their moment and levels are left out. Its PAW file is pslibrary's, regenerated with an added f projector that was set by agreement with VASP."], "values": {"mean_charges_e": {"Ho": 0.97, "Rh": -2.44, "Cd": -1.41}, "charges_of_unlike_sites_e": {"Ho1": 1.22, "Ho2": 0.71, "Ho3": 1.06}, "mean_basin_volumes_Å3": {"Ho": 22.1, "Rh": 31.3, "Cd": 31.9}, "electrons_outside_the_atoms_per_formula_unit": null}, "structure": {"cell": {"a": 13.452}, "sites": [["Ho", "16e", 0.0992, 0.0992, 0.0992], ["Ho", "24f", 0.3134, 0, 0], ["Ho", "24g", 0.5605, 0.25, 0.25], ["Rh", "16e", 0.8923, 0.8923, 0.8923], ["Cd", "16e", 0.3306, 0.3306, 0.3306]], "relaxed_in": "r²SCAN", "starting_structure": "a calculated one from the Materials Project"}, "ground_state": {"method": "r²SCAN", "program": "our DFT code", "energy_above_hull_meV_per_atom": 0, "magnetic_order_without_4f_moments": "none"}, "notes_on_the_results": {"notes": ["The density has maxima away from the nuclei, whose electrons belong to no atom.", "Some maxima of the density away from the nuclei are so faint that a small change of the density could remove them, so we give no value for the electrons outside the atoms. Summed over a formula unit's atoms, the charges equal the number of those electrons, so the mean charges share that doubt.", "The remaining notes are on the crystal's structure and ground state.", "In r²SCAN the crystal came out without moments, but a metal with much Ho can have a lower state with weak 5d moments, as the element has. Its formation energy, and any height above the hull, would then be slightly too high."]}, "run_times": {"this_property": ["Our DFT code, r²SCAN single point with Bader charges (24 atoms, 6×6×6 k-mesh): 46 s on 16 vCPUs (AMD EPYC)."]}}